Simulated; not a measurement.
{"formula": "Mg5PdIn4", "space_group": "P4/mmm", "property": "optical response and colour of a metal", "method": {"name": "r²SCAN", "program": "dft", "known_error": "In our tests on 21 metals, its reflectance near 633 nm missed the measured one by 4 percentage points in the median, but by 19 to 28 in copper, TiN and AuAl₂, and in an earlier test by 38 in VN."}, "notes": ["The spectrum is that of independent particles, without local fields or spin–orbit coupling. The free electrons' damping isn't calculated, but taken as 0.1 eV. The transitions between bands are smeared by 0.1 eV, and their lifetimes, which would smooth peaks and dips, are left out.", "A reflectance is a flat surface's at normal incidence, and the colour is that of its mirror reflection in daylight. They and ε are means over polarisations. The film is free-standing and has that mean ε, and the sunlight is AM1.5G. The sphere is far smaller than the wavelength, and a value for a range is a mean over photon energy. The dip is the lowest clear local minimum from 390 to 750 nm, and its place is only rough.", "The lowest plasmon is taken as the first energy at which ε₁ rises through zero with an ε₂ under 2, or under 5 if that zero is sharp. The strongest peak of energy loss can lie far higher. Over 8 eV ε₁ often grazes zero, so the plasmon can be many eV wide, and another zero could have counted. Its energy hasn't been tested against measurement."], "caution": "The crystal's structure or ground state is in some doubt; see the notes after the results.", "values": {"unscreened_plasma_energy_of_free_electrons_eV": 7.82, "least_unscreened_plasma_energy_over_polarisations_eV": 6.47, "polarisation_of_plasmon_and_onset": "across c", "lowest_plasmon_eV": 11.69, "interband_onset_eV": null, "reflectance_percent": {"450 nm": 78, "550 nm": 80, "633 nm": 81, "650 nm": 81}, "permittivity_at_633_nm": {"ε1": -25, "ε2": 17}, "dip_in_reflectance": {"wavelength_nm": 440, "reflectance_percent": 77}, "interband_ε2": {"0.5 eV": 89, "0.75 eV": 42, "1 eV": 48, "1.25 eV": 55, "1.5 eV": 25, "2 eV": 16, "3 eV": 7.5, "5 eV": 1.7}, "plasmonic_quality_−ε1/ε2_at_633_nm": 1.4, "colour_CIELAB": {"L*": 92, "a*": 0, "b*": 1, "C*": 1}, "sunlight_absorbed_by_an_opaque_piece_percent": 16, "daylight_through_a_10_nm_film_percent": 19, "width_of_hyperbolic_range_eV": 0.0, "absorption_of_a_small_sphere_in_water_um2_per_um3": {"400 to 700 nm": 8.1, "700 to 1350 nm": 1.6}, "mean_interband_ε2_from_800_to_2500_nm": 48}, "structure": {"cell": {"a": 3.201, "c": 20.718}, "sites": [["Mg", "1a", 0, 0, 0], ["Mg", "2g", 0, 0, 0.2128], ["Mg", "2g", 0, 0, 0.4256], ["Pd", "1d", 0.5, 0.5, 0.5], ["In", "2h", 0.5, 0.5, 0.1066], ["In", "2h", 0.5, 0.5, 0.3181]], "relaxed_in": "r²SCAN", "starting_structure": "a calculated one from the Alexandria database"}, "ground_state": {"method": "r²SCAN", "program": "dft", "energy_above_hull_meV_per_atom": 11, "magnetic_order": "none"}, "notes_on_the_results": {"notes": ["The free electrons' plasma energy is 7.82 eV (8.4 across c and 6.5 along c). The plasmon is given for light polarised across c, where the crystal conducts best. With the transitions between bands, the lowest plasmon lies at 11.69 eV, where that polarisation's ε₁ rises through zero and ε₂, with the free electrons' part, is 0.34.", "Up to 8 eV, the mean ε₂ of the transitions between bands has a local peak of 60 at 1.2 eV. For light polarised across c, the ε₂ of the transitions between bands is already over 1 at 0.3 eV, the lowest energy that is looked at, so no onset is given. A clear window, in which it stays under 1 just above the plasmon, is looked for only where the plasmon lies under 5 eV.", "At 633 nm, depending on the polarisation, it reflects 83% across c and 76% along c, a contrast of 7 points.", "Between 0.5 and 5 eV, a small sphere of it in water absorbs with its most prominent peak at 2.80 eV, where its cross-section for each volume is 12 μm² per μm³ and ε is −15 + 13i for the polarisation that absorbs most. By 5 eV that cross-section has risen further, to 155. The sphere's plasmon needs ε₁ near −3.5 and a small ε₂.", "The remaining notes are on the crystal's structure and ground state.", "The crystal's relaxation moved far from the starting structure."]}, "run_times": {"this_property": ["r²SCAN single point with independent-particle optics (10 atoms, 392 k-points, 129 bands, k·p interpolation between the k-points): 2.3 min on 4 vCPUs (AMD EPYC)."]}}